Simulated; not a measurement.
{"formula": "Ba3Ge5", "space_group": "Cmcm", "property": "optical response and colour of a metal", "method": {"name": "r²SCAN", "program": "dft", "known_error": "In our tests on 21 metals, its reflectance near 633 nm missed the measured one by 4 percentage points in the median, but by 19 to 28 in copper, TiN and AuAl₂, and in an earlier test by 38 in VN."}, "notes": ["The spectrum is that of independent particles, without local fields or spin–orbit coupling. The free electrons' damping isn't calculated, but taken as 0.1 eV. The transitions between bands are smeared by 0.1 eV, and their lifetimes, which would smooth peaks and dips, are left out.", "A reflectance is a flat surface's at normal incidence, and the colour is that of its mirror reflection in daylight. They and ε are means over polarisations. The film is free-standing and has that mean ε, and the sunlight is AM1.5G. The sphere is far smaller than the wavelength, and a value for a range is a mean over photon energy. The dip is the lowest clear local minimum from 390 to 750 nm, and its place is only rough.", "The lowest plasmon is taken as the first energy at which ε₁ rises through zero with an ε₂ under 2, or under 5 if that zero is sharp. The strongest peak of energy loss can lie far higher. Over 8 eV ε₁ often grazes zero, so the plasmon can be many eV wide, and another zero could have counted. Its energy hasn't been tested against measurement."], "values": {"unscreened_plasma_energy_of_free_electrons_eV": 2.18, "least_unscreened_plasma_energy_over_polarisations_eV": 2.1, "polarisation_of_plasmon_and_onset": "none, as they are those of the mean ε", "lowest_plasmon_eV": 11.62, "interband_onset_eV": null, "reflectance_percent": {"450 nm": 40, "550 nm": 41, "633 nm": 36, "650 nm": 35}, "permittivity_at_633_nm": {"ε1": 9.2, "ε2": 9.2}, "dip_in_reflectance": {"wavelength_nm": 700, "reflectance_percent": 35}, "interband_ε2": {"0.5 eV": 16, "0.75 eV": 23, "1 eV": 13, "1.25 eV": 13, "1.5 eV": 11, "2 eV": 9.3, "3 eV": 14, "5 eV": 8.0}, "colour_CIELAB": {"L*": 69, "a*": -4, "b*": -1, "C*": 4}, "sunlight_absorbed_by_an_opaque_piece_percent": 59, "daylight_through_a_10_nm_film_percent": 34, "width_of_hyperbolic_range_eV": 0.0, "absorption_of_a_small_sphere_in_water_um2_per_um3": {"400 to 700 nm": 12, "700 to 1350 nm": 7.0}, "mean_interband_ε2_from_800_to_2500_nm": 15}, "structure": {"cell": {"a": 10.362, "b": 8.686, "c": 10.388}, "sites": [["Ba", "4c", 0, 0.1544, 0.25], ["Ba", "8e", 0.2892, 0, 0], ["Ge", "4c", 0, 0.5716, 0.25], ["Ge", "8f", 0, 0.2045, 0.5732], ["Ge", "8g", 0.1785, 0.7843, 0.25]], "relaxed_in": "r²SCAN", "starting_structure": "a calculated one from the Materials Project"}, "ground_state": {"method": "r²SCAN", "program": "dft", "energy_above_hull_meV_per_atom": 13, "magnetic_order": "none"}, "notes_on_the_results": {"notes": ["The free electrons' plasma energy is 2.18 eV (2.1 along a, 2.1 along b and 2.3 along c). The mean ε₁ first rises through zero at 0.48 eV, but with an ε₂ of 20 that is too damped to count as a plasmon. The lowest zero that is sharp, or has little loss, is the plasmon at 11.62 eV.", "Up to 8 eV, the mean ε₂ of the transitions between bands has local peaks of 23 at 0.7 eV and 14 at 3.1 eV. It is already over 1 at 0.3 eV, the lowest energy that is looked at, so no onset is given. A clear window, in which it stays under 1 just above the plasmon, is looked for only where the plasmon lies under 5 eV.", "At 633 nm, depending on the polarisation, it reflects 36% along a, 34% along b and 37% along c, a contrast of 3 points.", "The absorption of a small sphere of it in water has no strong, clear peak between 0.5 and 5 eV, but rises to 66 μm² per μm³ by 5 eV. The sphere's plasmon needs ε₁ near −3.5 and a small ε₂.", "From 0.74 eV to 1.03 eV, ε₁ is negative for one polarisation and positive for another, and that is the widest of several such stretches. But to count as hyperbolic it has to be larger in size than ε₂ in both, and no such range is 0.05 eV wide. Within that stretch it comes nearest at 0.92 eV, where ε is −9.1 + 15i along a, 10 + 14i along b and 10 + 17i along c."]}, "run_times": {"this_property": ["r²SCAN single point with independent-particle optics (16 atoms, 144 k-points, 157 empty bands): 53 min on 16 vCPUs (AMD EPYC)."]}}